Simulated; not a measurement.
{"material": "amorphous SiO₂/largely crystalline HfO₂ with an oxide layer of P, at 3.6×10¹⁴ cations/cm²", "family": "thinner and thicker dipole layers between amorphous silica and largely crystalline hafnia", "design": {"dopant": "P", "codopant": null, "share": 50, "cations": 4}, "added_cations_1e14_per_cm2": {"P": 3.63}, "method": "Learned potentials made this structure. NEP89 quenched the two films, and PET-MAD relaxed them, and then, with every mass set to 25 u, melted the middle of the stack at 5000 K, held it at 3200 K for 4.5 ps, cooled it to 1400 K in 9 ps and then to 100 K, and relaxed it. r²SCAN at 500 eV (PAW, Γ point, dipole correction) then relaxed it for up to 12 steps, towards 0.12 eV/Å. Atoms tagged 0 stayed where the potentials put them, and those tagged 2 moved as one body. The undoped stacks' and crystalline oxides' values were calculated beforehand in the DFT code, with the same PAW files. A threshold shift is the vacuum step of a blank, which is the same stack with a layer of HfO₂, less this stack's. In trials with P alone, at eight cations a cell, no chain of bonds joined the silica to the hafnia in 3 of 16 cells. The shift of such a cell is that of two separate faces with the oxide between them, and not of a bonded gate stack. The blank's layer has as many cations as this one. What HSE06 adds to the blank is taken from a blank with eight. No cell was tested for whether bonds still join the silica to the hafnia.", "check_against_measurements": "At this dose the method failed its check. With La, Al and Y, mean shifts from the blank were 0.165 V off, where predicting no shift gives 0.166, though the three came out in the measured order. From the stack with no layer, which wasn't the check's zero, they were 0.05 V off. The measured values were interpolated or scaled from other doses, and the other elements and quantities are unchecked at this one. No measured shift was compared for P.", "limits": "There is no silicon channel, gate metal or fixed charge, and the layer was put at the interface by hand. The potentials have no explicit long-range electrostatics. PET-MAD's energies favour large dipoles more than r²SCAN's do, so it probably exaggerates differences between layers. The slab's free faces can set its gap. The melt's height is fixed by an assumed volume for each oxide, which the added thickness mostly repeats.", "note": "This is one small glass. Its step scatters from glass to glass by 0.6 to 1.2 V, depending on the layer, so only the mean of many is a prediction. A state's shares are as the DFT code divides it among the atoms, and another division would give other shares.", "zero_of_the_shifts": "The blank only adds HfO₂ to HfO₂, which should shift nothing, yet its vacuum step lies 0.21 ± 0.05 V from that of the stack with no layer, for an unknown cause. So the zero of these shifts is unsure by about that much, and those from the blank were mostly more negative than the measured ones.", "threshold_shift_of_all_cells_V": {"mean": -0.43, "standard_error": 0.091, "cells": 123, "mean_from_the_stack_with_no_layer": -0.207}, "r2SCAN": {"vacuum_step_hafnia_less_silica_eV": -2.273, "slab_gap_eV": 1.967, "highest_filled_state_shares": {"O": 0.93, "Si": 0.07, "Hf": 0.0, "P": 0.0}, "lowest_empty_state_shares": {"O": 0.38, "Si": 0.0, "Hf": 0.62, "P": 0.0}, "threshold_shift_V": 1.023, "largest_force_left_eV_per_angstrom": 0.137, "dopants": {"P": {"effective_coordination_number": 3.97, "oxygen_bond_angstrom": 1.537, "share_of_its_oxygens_on_Si": 0.25, "share_of_its_oxygens_on_Hf": 0.75}}, "Si_O_Si_bridges": 45, "oxygens_on_one_Si": 6, "O_O_bonds": 0}, "structure_from_the_learned_potentials": {"cell_angstrom": [10.5, 10.5, 28.0], "elements": "O O Si O O O O O O Si Si Si Si O O Si O Si O O O Si Si O O Si O O Si O O O O Si O Si Si O O Si O O O O O O O O Si O O O Si O O O O Si Si Si Si O Si Si O O O O O Si O O Hf O O Hf O Hf Hf O O O Hf Hf O O Hf O Hf O Hf O O O Hf O Hf O O O O O Hf O O O O O O O O O O O O O O O O Hf O O Hf Hf O O O Hf O O Hf Hf O O O Hf O O Hf Hf O Hf Hf Hf O P P O O P O O O O O P O O", "tags": "11001001010010001110111011101010100111100110100101100101011000010011101021212121212121112222221211111221222211121111211111121122221122221221212211111111111111", "positions_angstrom": [[1.526, 6.849, 13.472], [4.331, 8.572, 9.676], [0.344, 5.976, 6.0], [9.718, 9.804, 5.188], [4.502, 2.505, 10.209], [4.152, 6.838, 7.686], [7.251, 0.693, 5.072], [9.66, 4.734, 10.799], [0.529, 8.757, 7.307], [6.915, 10.137, 11.239], [0.458, 9.596, 8.679], [3.5, 6.407, 6.259], [5.83, 5.241, 11.809], [6.832, 5.11, 6.55], [0.654, 3.058, 7.731], [5.507, 4.121, 6.418], [6.848, 10.248, 9.604], [9.465, 8.738, 11.043], [7.909, 5.581, 8.941], [6.113, 8.684, 7.692], [2.058, 2.259, 9.772], [5.422, 3.634, 9.53], [8.495, 5.795, 10.442], [4.323, 5.068, 5.802], [0.236, 8.544, 11.999], [3.081, 9.206, 10.482], [2.839, 2.324, 12.282], [5.189, 3.599, 7.926], [0.679, 2.075, 8.999], [5.562, 2.706, 5.546], [7.366, 5.602, 11.554], [8.28, 10.356, 7.276], [6.489, 1.09, 11.849], [6.818, 10.139, 7.959], [4.544, 0.043, 5.156], [3.213, 1.793, 10.757], [1.478, 7.432, 11.908], [6.039, 8.947, 11.96], [9.688, 9.401, 9.588], [5.759, 1.071, 5.709], [3.595, 9.379, 7.306], [5.281, 6.486, 12.726], [6.887, 3.103, 10.072], [9.48, 6.137, 6.929], [1.406, 6.315, 10.839], [8.721, 3.647, 7.28], [3.735, 7.748, 5.297], [1.768, 9.211, 9.55], [0.486, 8.895, 5.672], [10.059, 2.261, 10.156], [8.89, 7.312, 10.627], [1.92, 6.02, 6.477], [4.563, 8.34, 8.11], [8.454, 2.79, 12.171], [1.916, 9.595, 5.228], [5.114, 5.036, 10.339], [0.292, 7.362, 5.103], [6.011, 7.894, 13.208], [6.913, 2.646, 11.666], [8.717, 0.44, 5.804], [3.476, 9.358, 5.678], [0.119, 4.393, 5.521], [10.071, 3.192, 6.515], [9.789, 3.257, 11.4], [9.642, 1.796, 5.802], [0.574, 0.648, 8.303], [2.814, 8.398, 11.84], [3.456, 0.23, 10.872], [5.923, 3.712, 12.454], [8.234, 5.179, 7.417], [8.42, 9.765, 11.72], [5.866, 0.78, 7.306], [6.57, 5.869, 21.401], [9.133, 3.721, 16.873], [4.821, 6.983, 21.11], [6.202, 1.727, 16.937], [6.568, 4.496, 22.873], [4.632, 4.02, 18.75], [1.322, 3.206, 22.501], [6.624, 5.577, 19.34], [3.072, 4.496, 22.872], [9.043, 8.861, 17.369], [8.321, 8.456, 22.497], [2.438, 2.588, 16.625], [1.323, 9.711, 20.914], [2.411, 6.699, 15.72], [8.462, 4.516, 18.672], [2.917, 5.484, 19.303], [3.069, 5.869, 21.398], [3.07, 9.746, 22.873], [10.071, 0.623, 21.397], [10.07, 4.499, 22.874], [3.071, 2.056, 22.928], [6.571, 7.305, 22.926], [0.336, 0.055, 15.033], [1.322, 4.46, 20.917], [8.575, 7.797, 15.649], [6.705, 8.54, 18.973], [1.029, 0.865, 13.294], [6.35, 0.198, 15.419], [6.462, 8.35, 16.321], [8.319, 4.461, 20.918], [8.321, 3.205, 22.501], [9.29, 9.504, 14.845], [10.071, 2.057, 22.925], [3.07, 7.305, 22.924], [4.821, 1.734, 21.11], [10.071, 7.308, 22.925], [7.385, 2.618, 15.562], [6.334, 0.536, 18.753], [7.954, 6.219, 17.094], [8.319, 9.71, 20.913], [10.082, 0.17, 19.286], [1.639, 8.181, 18.127], [4.694, 5.461, 17.381], [2.861, 2.909, 18.723], [8.32, 6.985, 21.109], [9.88, 3.066, 19.16], [4.337, 7.772, 18.267], [8.27, 10.005, 18.651], [3.15, 0.142, 19.234], [6.482, 3.239, 18.326], [1.009, 4.055, 18.973], [6.57, 0.62, 21.4], [8.359, 1.277, 17.308], [10.105, 5.614, 19.209], [10.07, 9.749, 22.867], [1.322, 8.456, 22.497], [4.82, 9.707, 20.916], [1.322, 1.737, 21.11], [6.247, 6.848, 17.87], [2.822, 6.637, 17.669], [4.822, 4.458, 20.915], [6.571, 2.055, 22.926], [6.571, 9.746, 22.872], [4.821, 8.453, 22.499], [1.611, 4.333, 17.045], [8.32, 1.736, 21.109], [3.07, 0.62, 21.401], [1.357, 10.02, 18.606], [1.32, 6.985, 21.108], [4.872, 9.585, 18.824], [10.07, 5.871, 21.401], [4.822, 3.204, 22.499], [9.86, 1.873, 15.348], [8.758, 2.396, 16.239], [1.59, 2.29, 13.19], [7.384, 7.585, 13.991], [2.04, 2.745, 14.577], [1.316, 7.367, 14.892], [1.503, 8.892, 15.0], [5.029, 8.744, 14.362], [1.424, 0.737, 16.87], [0.522, 3.202, 12.53], [4.502, 9.87, 16.707], [5.557, 9.427, 15.656], [4.417, 2.585, 16.724], [10.414, 6.963, 15.374]]}, "structure_after_r2SCAN": {"cell_angstrom": [10.5, 10.5, 28.0], "elements": "O O Si O O O O O O Si Si Si Si O O Si O Si O O O Si Si O O Si O O Si O O O O Si O Si Si O O Si O O O O O O O O Si O O O Si O O O O Si Si Si Si O Si Si O O O O O Si O O Hf O O Hf O Hf Hf O O O Hf Hf O O Hf O Hf O Hf O O O Hf O Hf O O O O O Hf O O O O O O O O O O O O O O O O Hf O O Hf Hf O O O Hf O O Hf Hf O O O Hf O O Hf Hf O Hf Hf Hf O P P O O P O O O O O P O O", "tags": "11001001010010001110111011101010100111100110100101100101011000010011101021212121212121112222221211111221222211121111211111121122221122221221212211111111111111", "positions_angstrom": [[1.16, 6.543, 13.027], [4.321, 8.556, 9.678], [0.344, 5.976, 6.0], [9.718, 9.804, 5.188], [4.431, 2.323, 10.105], [4.152, 6.838, 7.686], [7.251, 0.693, 5.072], [9.535, 4.789, 10.9], [0.529, 8.757, 7.307], [6.821, 10.127, 11.221], [0.458, 9.596, 8.679], [3.5, 6.407, 6.259], [5.666, 5.128, 11.728], [6.832, 5.11, 6.55], [0.654, 3.058, 7.731], [5.507, 4.121, 6.418], [6.803, 10.266, 9.595], [9.347, 8.778, 11.018], [7.911, 5.615, 8.932], [6.113, 8.684, 7.692], [1.952, 2.153, 9.862], [5.332, 3.512, 9.51], [8.391, 5.845, 10.461], [4.323, 5.068, 5.802], [0.111, 8.647, 12.008], [3.054, 9.147, 10.487], [2.774, 2.277, 12.272], [5.189, 3.599, 7.926], [0.62, 2.072, 8.994], [5.562, 2.706, 5.546], [7.178, 5.535, 11.462], [8.28, 10.356, 7.276], [6.348, 1.047, 11.862], [6.818, 10.139, 7.959], [4.544, 0.043, 5.156], [3.161, 1.676, 10.767], [1.221, 7.436, 11.604], [5.958, 8.886, 11.875], [9.658, 9.35, 9.55], [5.759, 1.071, 5.709], [3.595, 9.379, 7.306], [5.036, 6.379, 12.561], [6.797, 3.039, 10.08], [9.48, 6.137, 6.929], [0.88, 6.699, 10.302], [8.721, 3.647, 7.28], [3.735, 7.748, 5.297], [1.785, 9.317, 9.538], [0.486, 8.895, 5.672], [9.928, 2.331, 10.062], [8.603, 7.388, 10.78], [1.92, 6.02, 6.477], [4.563, 8.34, 8.11], [8.36, 2.734, 12.151], [1.916, 9.595, 5.228], [4.914, 4.881, 10.302], [0.292, 7.362, 5.103], [5.808, 7.744, 13.019], [6.814, 2.585, 11.671], [8.717, 0.44, 5.804], [3.476, 9.358, 5.678], [0.119, 4.393, 5.521], [10.071, 3.192, 6.515], [9.656, 3.266, 11.348], [9.642, 1.796, 5.802], [0.574, 0.648, 8.303], [2.68, 8.205, 11.734], [3.437, 0.129, 11.022], [5.803, 3.639, 12.441], [8.234, 5.179, 7.417], [8.342, 9.851, 11.698], [5.866, 0.78, 7.306], [6.073, 5.529, 21.032], [8.77, 3.34, 16.546], [4.324, 6.643, 20.741], [5.785, 1.363, 16.63], [6.072, 4.156, 22.504], [4.222, 3.706, 18.392], [0.826, 2.866, 22.132], [6.101, 5.243, 18.964], [2.575, 4.156, 22.503], [8.757, 8.374, 17.273], [7.824, 8.116, 22.128], [2.042, 2.231, 16.475], [0.827, 9.371, 20.546], [2.127, 6.342, 15.245], [7.966, 4.145, 18.3], [2.499, 5.212, 18.944], [2.573, 5.529, 21.03], [2.573, 9.406, 22.504], [9.574, 0.283, 21.028], [9.574, 4.159, 22.505], [2.574, 1.716, 22.559], [6.074, 6.965, 22.557], [0.086, -0.237, 14.621], [0.825, 4.12, 20.548], [8.345, 7.459, 15.45], [6.186, 8.148, 18.717], [0.836, 0.749, 12.942], [6.165, -0.011, 14.945], [6.277, 8.264, 16.134], [7.822, 4.121, 20.55], [7.824, 2.865, 22.132], [9.053, 9.199, 14.779], [9.574, 1.717, 22.556], [2.573, 6.965, 22.555], [4.324, 1.394, 20.742], [9.574, 6.968, 22.556], [6.964, 2.333, 15.289], [5.905, 0.191, 18.507], [7.517, 5.855, 16.755], [7.822, 9.37, 20.544], [9.605, -0.15, 18.944], [1.215, 7.756, 17.744], [4.291, 5.132, 17.019], [2.369, 2.602, 18.496], [7.823, 6.645, 20.741], [9.443, 2.759, 18.831], [3.914, 7.552, 17.57], [7.822, 9.613, 18.345], [2.635, -0.273, 18.842], [6.104, 2.894, 18.02], [0.518, 3.825, 18.608], [6.074, 0.28, 21.032], [7.922, 0.905, 16.97], [9.595, 5.312, 18.854], [9.573, 9.409, 22.498], [0.825, 8.116, 22.128], [4.324, 9.367, 20.547], [0.825, 1.397, 20.741], [5.81, 6.541, 17.487], [2.416, 6.248, 17.21], [4.325, 4.118, 20.546], [6.075, 1.715, 22.558], [6.074, 9.406, 22.503], [4.324, 8.113, 22.131], [1.299, 4.079, 16.731], [7.824, 1.396, 20.741], [2.574, 0.28, 21.032], [0.838, 9.578, 18.241], [0.824, 6.645, 20.74], [4.42, 9.244, 18.464], [9.573, 5.531, 21.032], [4.325, 2.864, 22.13], [9.428, 1.493, 14.991], [8.348, 2.027, 15.9], [1.427, 2.154, 13.02], [7.141, 7.364, 13.832], [1.747, 2.462, 14.477], [1.02, 7.043, 14.464], [1.223, 8.563, 14.611], [4.764, 8.486, 14.179], [1.004, 0.336, 16.514], [0.438, 3.175, 12.418], [4.387, 9.894, 16.394], [5.39, 9.268, 15.349], [4.015, 2.318, 16.574], [10.14, 6.629, 15.011]]}, "run_times": ["melt and quench of 2 cells with the learned potential PET-MAD, 64 runs (158 atoms): 2,179 to 6,415 s each on 4 vCPUs (AMD EPYC, Intel Xeon).", "r²SCAN relaxation, 128 runs (158 atoms): 103 to 735 s each on 16 vCPUs (AMD EPYC, Intel Xeon).", "HSE06 single point, 4 runs (158 atoms): 361 to 470 s each on 16 vCPUs (AMD EPYC)."]}